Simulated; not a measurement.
{"formula": "Sc2O3", "space_group": "Ia-3", "property": "point defect", "of": {"defect": "interstitial Zn"}, "method": {"name": "r²SCAN supercell at one k-point, searched from several starting structures in PBEsol, corrected for its size, and set against HSE06's band edges, with the energies of the states that are stable or nearly so from a larger supercell of 160 atoms", "program": "VASP 6.6.1, with our DFT code for the band edges and the permittivity, and pydefect 0.10.1 for the correction", "known_error": "This sort of defect wasn't checked systematically, but donors' levels deeper than 0.1 eV were 0.4 eV from measured ones on average, and anion vacancies' 0.6 eV; formation energies were 0.5 eV off for Schottky and Frenkel pairs, nearly all in halides, and a like calculation of neutral oxygen vacancies was 0.8 eV off; those tests had no larger supercell."}, "notes": ["The remaining notes are on the crystal's structure and ground state.", "The gap in r²SCAN is typically 20 to 30% too narrow, by our tests."], "caution": "Some of these results are doubtful; see the notes after them.", "structure": {"cell": {"a": 9.836}, "sites": [["Sc", "8a", 0, 0, 0], ["Sc", "24d", 0.2859, 0, 0.25], ["O", "48e", 0.0955, 0.1415, 0.6312]], "relaxed_in": "r²SCAN", "starting_structure": "a measured one from the Crystallography Open Database"}, "values": {"host_band_gap_eV": 5.7, "stable_charges": [2, 0, -2], "further_charges_may_be_stable": true, "transition_levels": [{"charges": "+2/0", "above_valence_band_eV": 4.38, "below_conduction_band_eV": 1.31}, {"charges": "0/-2", "above_valence_band_eV": 5.19, "below_conduction_band_eV": 0.51}], "formation_energy_with_fermi_level_at_valence_band_top_eV": {"+2": -3.26, "+1": 1.39, "0": 5.51, "-1": 10.77, "-2": 15.89}, "formation_energy_with_fermi_level_in_mid_gap_eV": 2.44, "growth_for_these_energies": {"favours_the_defect": "most", "chemical_potentials_from_elements_at_0_K_eV": {"Zn": 0.0}, "in_equilibrium_with": ["elemental Zn"]}, "capture_of_a_carrier": {"charge_before": 0, "captures": "hole", "zero_phonon_line_eV": 4.13, "relaxation_energy_eV": 1.08, "mean_phonon_energy_meV": 66, "huang_rhys_factor": 16.3, "classical_barrier_to_nonradiative_capture_eV": 2.15, "emission_peak_if_radiative_eV": 3.05, "emission_width_at_300_K_eV": 0.68}}, "ground_state": {"method": "r²SCAN", "program": "our DFT code", "energy_above_hull_meV_per_atom": 0, "magnetic_order": "none"}, "notes_on_the_results": {"notes": ["Charges from +2 to −2 were calculated, in a supercell of 80 atoms whose images lie 9.8 Å apart. There, at one mean-value k-point, away from Γ, VASP relaxed 14 defect structures with PBEsol, and then, with r²SCAN, the best at each charge that the defect held. A relaxation stops, often at its first step in the second functional, once it is predicted to gain under 4 meV more in the first or 8 meV in the second, and that gain is counted. One that runs out of steps may have up to 50 meV left. The size correction (after Kumagai and Oba) uses a static permittivity of 15.6.", "Aligned by the mean electrostatic potential, HSE06's valence-band top lies 0.68 eV below r²SCAN's, and its conduction-band bottom 0.57 eV above r²SCAN's, whose gap is 4.45 eV with the supercell's settings. Unless it is said below, a deep level stays put while those edges move, so its depth changes by that edge's shift.", "With r²SCAN, VASP also relaxed the states that are stable or nearly so in a larger supercell, of 160 atoms whose images lie 13.9 Å apart, and corrected them likewise. That changed their energies by −0.05 eV at +2, +0.03 eV at +1, +0.02 eV at 0, −0.07 eV at −1 and −0.05 eV at −2. The results include those changes, while the structures, the relaxation that follows a capture and any other state's energy are the first cell's. Counting from the valence-band top, the first cell alone gave (+2/0) at 4.35 eV; (0/−2) at 5.22 eV.", "The level (+2/0) takes more than one electron at once (negative U), and there the charge +1 lies 0.26 eV higher. The level (0/−2) takes more than one electron at once, but there the charge −1 lies 0.07 eV higher, so near that a negative U isn't shown.", "At a charge of +2, it has 6 O at 2.08 to 2.19 Å and 1 Sc at 2.53 Å. At a charge of 0, it has 3 O at 2.03 Å and 3 Sc at 2.45 Å. At a charge of −2, it has 2 O at 1.93 to 1.96 Å, and one O atom has moved 0.8 Å away from it.", "At a charge of 0 the defect can capture a hole from the valence-band top, which frees 4.13 eV. The atoms then move, by 1.8 amu^½ Å in mass-weighted distance, and give 1.08 eV to phonons, so the emission peaks at 3.05 eV. Of that relaxation, 0.32 eV is the correction for the cell's size, mostly for the ions' polarisation beyond it. The motion and its forces are only those within the cell. By the forces that set off that motion, the phonons' mean energy is 66 meV, and so the Huang–Rhys factor is 16. That makes the band 0.63 eV wide at half its height in the cold, and 0.68 eV at 300 K. The two states' parabolas cross 2.2 eV up, which is the classical barrier to capture without light. Any error in HSE06's gap passes into these energies. This capture is at the level (+1/0), 4.13 eV above the valence-band top and 1.57 eV below the conduction-band bottom. That isn't among the levels above, since the state at a charge of +1 misses being stable by 0.26 eV where it comes nearest. In that state, with one unpaired electron and 31% of the atoms' spin on one Zn, it has 3 O at 2.01 Å. Stiff modes rule the phonons' mean energy, so the Huang–Rhys factor is a lower bound. The hole is taken from its band's edge, though by this method it first traps itself in this crystal, by 0.44 eV, which would lower the zero-phonon line by as much. In our tests in GaN, this method's emission peaks were 0.15 to 0.9 eV too low.", "With the Fermi level less than 1.63 eV above the valence-band top its energy is below zero, so it would form until it had pushed the Fermi level back.", "The level (0/−2) lies inside r²SCAN's own conduction band, and would leave the gap if it moved with that edge to HSE06's. Each charge's spin was chosen at a k-point that splits degenerate levels, and in PBEsol unless another came close there, so a higher one may be the true one. Only its likeliest places were calculated, so a lower one may have been missed. Only the nearest neighbours are listed, so longer bonds may be left out. HSE06 often makes so wide a gap too narrow, by a few tenths of an eV or, in the widest, by over 2 eV, so levels may lie further from one edge or both than is given, and one just inside the true gap may be missed. The edges' error also passes into the formation energies of charged states, and of those with a shallow or localised carrier.", "The functionals r²SCAN, HSE06 and DD-RSH-CAM agree that this defect can turn positive (a donor level) or negative (an acceptor level), but not on its charges: in r²SCAN and HSE06 it is stable at a charge of +2, 0 and −2; in DD-RSH-CAM at +2, 0, −1 and −2. A level counts here however deep it is, and needn't dope the crystal. Further charges may be stable in r²SCAN and HSE06. Of the levels that can be compared, (+2/0) differs most: r²SCAN, HSE06 and DD-RSH-CAM put it 77%, 80% and 76% of the way up their gaps, and differ by 4% of the gap. These results aren't independent: each hybrid starts from r²SCAN's structures and spins and tries no other charge, and r²SCAN takes HSE06's band edges.", "Across a series of dopants between the atoms in this crystal, r²SCAN, HSE06 and DD-RSH-CAM mostly agree on the trend of the levels that all three give as values. Among 12 dopants, 86 pairs of those levels have the same charges and lie at least 5% of the gap apart in some functional, and all three put 81 of these pairs in the same order. That leaves out any level that one of them doesn't settle, on which they may agree less. On whether a dopant can turn positive, negative, both or neither anywhere in the gap, they agree for 13 of the 13 whose stable charges all three give.", "The remaining notes are on the crystal's structure and ground state.", "Only estimates put some other structures of this formula higher, so one may still be lower. They rest partly on a stored DFT result in ABINIT's r²SCAN, shifted by a fit to the scale of our DFT code's r²SCAN, and partly on a structure that a learned potential relaxed, and DFT didn't."]}, "run_times": {"this_property": ["Our DFT code, r²SCAN single point (40 atoms, 3×3×3 k-mesh): 9 s on 4 vCPUs (AMD EPYC).", "Our DFT code, HSE06 single point with band energies (40 atoms, 3×3×3 k-mesh, bands at 3 k-points): 2.1 min on 16 vCPUs (AMD EPYC).", "Our DFT code, r²SCAN single point with band energies (40 atoms, 4×4×4 k-mesh, bands at 4 k-points): 6 s on 16 vCPUs (AMD EPYC).", "Our DFT code, r²SCAN DFPT Γ-point phonons, permittivity and Born charges with their ground state (40 atoms, 3×3×3 k-mesh, further k-points of its own for the field's response): 77 s on 16 vCPUs (AMD EPYC).", "pydefect, finite-size charge corrections, 21 runs: 2 to 3 s each on 4 vCPUs, summing to 44 s.", "Its runs, timed or not, include those on the perfect crystal, and any on an element, but not those behind its hull of competing phases."]}}